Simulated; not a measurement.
{"formula": "Fe2Rh3Si", "space_group": "Cmmm", "property": "relaxed structure and formation energy", "method": {"name": "r²SCAN", "program": "dft", "known_error": "On magnetic metals in our tests, it missed measured formation enthalpies by 0.08 eV per atom and volumes by 2% on average. Its competing phases and elements may have used any of our builds. Put on one zero, their energies agreed within 0.13 meV per atom in nine of ten, but about one magnetic run in fifty ended in another state."}, "notes": ["A learned potential took the relaxation's first steps, and DFT finished it. No distortion of lower symmetry was looked for, except any that an order of spins or orbitals brings, so the crystal may be unstable against one.", "The hull is built from a list of measured and predicted phases of these elements, in the same method. Most of those were relaxed by a learned potential and then loosely by DFT, which in a few left the potential's cell as it was.", "In our tests the cohesive energies of 22 transition metals missed by 0.4 eV per atom on average, and a compound carries its elements' errors in proportion.", "The states at the Fermi level are averaged over about 0.1 eV.", "A label such as Fe1 counts that element's sites, in the structure's order.", "The formation energy is relative to ferromagnetic bcc Fe, fcc Rh and diamond Si.", "Our list of phases has no other structure of this formula, so none was compared.", "r²SCAN puts the magnetic metals Cr, Fe and Co too low in energy beside many of their compounds, so one that has been made can seem unstable, most of all where that element is among its competing phases. In our tests, the formation energies of CoSb, Co₂P, Zr₂Co, HfCo₂, FeGe, FeSi and Cr₃Si lay about 0.1 to 0.2 eV per atom above measured ones, but those of Pt's alloys with Cr or Fe (CrPt₃, FePt, FePt₃ and Fe₃Pt) lay about as far below.", "r²SCAN can give a metal moments that are too large, or that the real one lacks, and can choose the wrong order."], "structure": {"cell": {"a": 4.037, "b": 12.145, "c": 6.406}, "sites": [["Fe", "2a", 0, 0, 0], ["Fe", "2d", 0, 0, 0.5], ["Fe", "4i", 0, 0.3329, 0], ["Rh", "4l", 0, 0.5, 0.2635], ["Rh", "8n", 0, 0.1698, 0.2728], ["Si", "4j", 0, 0.3381, 0.5]], "relaxed_in": "r²SCAN", "before_relaxation": {"source": "a calculated one from the Alexandria database", "space_group": "Cmmm", "cell": {"a": 4.053, "b": 12.188, "c": 6.47}, "sites": [["Fe", "2a", 0, 0, 0], ["Fe", "2d", 0, 0, 0.5], ["Fe", "4i", 0, 0.3324, 0], ["Rh", "4l", 0, 0.5, 0.2623], ["Rh", "8n", 0, 0.1702, 0.2735], ["Si", "4j", 0, 0.3394, 0.5]]}}, "values": {"formation_energy_eV_per_atom": -0.453, "energy_above_hull_meV_per_atom": 35, "cohesive_energy_eV_per_atom": 5.51, "band_gap_eV": 0.0, "states_at_fermi_level_per_eV_per_atom": 0.48, "unenhanced_sommerfeld_coefficient_mJ_per_K2_per_mol_of_atoms": 1.13, "density_g_per_cm3": 9.48, "volume_Å3_per_atom": 13.09, "magnetic_order": "ferromagnetic", "kind_of_order_is_decided_in_this_method": true, "net_moment_μB_per_formula_unit": 8.17, "dimensions_of_bonding": 3, "is_polar": false, "nearest_neighbours_Å": {"Rh–Si": 2.48, "Fe–Rh": 2.52}, "neighbours": {"Fe1": "8 Rh (4 at 2.63 and 4 at 2.70 Å) and 4 Fe at 2.86 Å", "Fe2": "8 Rh at 2.52 Å and 4 Si at 2.82 Å", "Fe3": "8 Rh (4 at 2.64 and 4 at 2.67 Å) and 4 Fe (2 at 2.85 and 2 at 2.86 Å)", "Rh1": "2 Si at 2.48 Å, 6 Fe (2 at 2.52, 2 at 2.63 and 2 at 2.64 Å) and 5 Rh (4 at 2.89 and 1 at 3.03 Å)", "Rh2": "3 Si (2 at 2.49 and 1 at 2.51 Å), 5 Fe at 2.52 to 2.70 Å and 5 Rh (2 at 2.80, 2 at 2.89 and 1 at 2.91 Å)", "Si": "8 Rh (2 at 2.48, 4 at 2.49 and 2 at 2.51 Å) and 2 Fe at 2.82 Å"}, "shortest_distances_of_other_pairs_Å": {"Si–Si": 2.94}, "lowest_mixture_of_other_formulas": [{"formula": "Fe9Rh7", "space_group": "Pm-3m", "share_of_atoms": 0.5, "formation_energy_eV_per_atom": -0.226, "structure_is_by_analogy": true}, {"formula": "Rh3Si2", "space_group": "P-3m1", "share_of_atoms": 0.417, "formation_energy_eV_per_atom": -0.858, "structure_is_from": "the Materials Project"}, {"formula": "Fe5Rh3", "space_group": "Cmmm", "share_of_atoms": 0.083, "formation_energy_eV_per_atom": -0.212, "structure_is_from": "Alexandria"}], "energy_above_that_mixture_meV_per_atom": 35}, "run_times": {"relaxation_and_ground_state": ["The learned potential PET-OMat, first guess at the structure, which DFT may not use (12 atoms): 9 s on 4 vCPUs (AMD EPYC).", "r²SCAN single point, 2 runs (12 atoms): 18 s (72 k-points, spin-polarised) and 23 s (288 k-points, light settings) on 4 vCPUs (Intel Xeon).", "r²SCAN single point, 24 runs (spin-polarised): from 7 s (12 atoms, 320 k-points, light settings) to 2.1 min (24 atoms, 162 k-points, light settings) on 16 vCPUs, summing to 13 min.", "r²SCAN relaxation, 3 runs (spin-polarised): from 33 s (12 atoms, 216 k-points, 5 steps) to 4.6 min (24 atoms, 150 k-points, 8 steps) on 16 vCPUs (Intel Xeon), summing to 6.4 min.", "r²SCAN single point with band energies (12 atoms, 540 k-points, bands at 244 k-points, spin-polarised): 63 s on 16 vCPUs (Intel Xeon).", "Together these used 5.5 vCPU-hours."]}}